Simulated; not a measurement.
{"formula": "BaCaAl4", "space_group": "P-3m1", "property": "relaxed structure and formation energy", "method": {"name": "r²SCAN", "program": "dft", "known_error": "On alloys and other crystals with few anions or none in our tests, it missed measured formation enthalpies by 0.05 eV per atom and volumes by 1.5% on average. Its competing phases and elements may have used any of our builds. Put on one zero, their energies agreed within 0.13 meV per atom in nine of ten, but about one magnetic run in fifty ended in another state."}, "notes": ["A learned potential took the relaxation's first steps, and DFT finished it. No distortion of lower symmetry was looked for, except any that an order of spins or orbitals brings, so the crystal may be unstable against one.", "The hull is built from a list of measured and predicted phases of these elements, in the same method. Most of those were relaxed by a learned potential and then loosely by DFT, which in a few left the potential's cell as it was.", "The states at the Fermi level are averaged over about 0.1 eV.", "A label such as Al1 counts that element's sites, in the structure's order.", "The formation energy is relative to bcc Ba, fcc Ca and fcc Al.", "Our list of phases has no other structure of this formula, so none was compared."], "structure": {"cell": {"a": 5.844, "c": 9.567}, "sites": [["Ba", "2d", "1/3", "2/3", 0.0647], ["Ca", "2d", "1/3", "2/3", 0.4334], ["Al", "1a", 0, 0, 0], ["Al", "1b", 0, 0, 0.5], ["Al", "6i", 0.1687, 0.8313, 0.7348]], "relaxed_in": "r²SCAN", "before_relaxation": {"source": "a calculated one from the Alexandria database", "space_group": "P-3m1", "cell": {"a": 5.883, "c": 9.539}, "sites": [["Ba", "2d", "1/3", "2/3", 0.0646], ["Ca", "2d", "1/3", "2/3", 0.4336], ["Al", "1a", 0, 0, 0], ["Al", "1b", 0, 0, 0.5], ["Al", "6i", 0.1697, 0.8303, 0.7352]]}}, "values": {"formation_energy_eV_per_atom": -0.26, "energy_above_hull_meV_per_atom": 70, "cohesive_energy_eV_per_atom": 3.34, "band_gap_eV": 0.0, "states_at_fermi_level_per_eV_per_atom": 0.49, "unenhanced_sommerfeld_coefficient_mJ_per_K2_per_mol_of_atoms": 1.16, "density_g_per_cm3": 3.35, "volume_Å3_per_atom": 23.58, "magnetic_order": "none", "dimensions_of_bonding": 3, "is_polar": false, "nearest_neighbours_Å": {"Al–Al": 2.82, "Ca–Al": 3.33, "Ba–Al": 3.43}, "neighbours": {"Ba": "12 Al (3 at 3.43, 6 at 3.50 and 3 at 3.57 Å), 1 Ca at 3.53 Å and 3 Ba at 3.59 Å", "Ca": "12 Al (3 at 3.33, 6 at 3.34 and 3 at 3.43 Å), 1 Ba at 3.53 Å and 3 Ca at 3.61 Å", "Al1": "6 Al at 3.06 Å and 6 Ba at 3.43 Å [icosahedron]", "Al2": "6 Al at 2.82 Å and 6 Ca at 3.43 Å [icosahedron]", "Al3": "6 Al at 2.82 to 3.06 Å, 3 Ca (1 at 3.33 and 2 at 3.34 Å) and 3 Ba (2 at 3.50 and 1 at 3.57 Å) [icosahedron]"}, "lowest_mixture_of_other_formulas": [{"formula": "CaAl2", "space_group": "Fd-3m", "share_of_atoms": 0.5, "formation_energy_eV_per_atom": -0.363, "structure_is_from": "the Materials Project"}, {"formula": "Ba21Al40", "space_group": "P31m", "share_of_atoms": 0.462, "formation_energy_eV_per_atom": -0.298, "structure_is_from": "the Materials Project"}, {"formula": "BaAl4", "space_group": "I4/mmm", "share_of_atoms": 0.038, "formation_energy_eV_per_atom": -0.28, "structure_is_from": "the Materials Project"}], "energy_above_that_mixture_meV_per_atom": 70}, "notes_on_the_results": {"notes": ["No moments survive from a start with parallel spins."]}, "run_times": {"relaxation_and_ground_state": ["The learned potential PET-MAD, first guess at the structure, which DFT may not use (12 atoms): 15 s on 4 vCPUs (AMD EPYC).", "r²SCAN single point, 3 runs (12 atoms): from 10 s (144 k-points, light settings) to 16 s (144 k-points, spin-polarised, light settings) on 4 vCPUs (AMD EPYC), summing to 37 s.", "r²SCAN single point (12 atoms, 450 k-points): 6 s on 16 vCPUs (AMD EPYC).", "r²SCAN relaxation, 2 runs (12 atoms): 8 s (196 k-points, 5 steps) and 12 s (450 k-points, 4 steps) on 16 vCPUs (AMD EPYC).", "r²SCAN single point with band energies (12 atoms, 196 k-points, bands at 125 k-points): 9 s on 16 vCPUs (AMD EPYC).", "Together these used 13 vCPU-minutes."]}}